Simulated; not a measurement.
{"formula": "Rb3ScF6", "space_group": "Fm-3m", "property": "relaxed structure and formation energy", "method": {"name": "r²SCAN", "program": "dft", "known_error": "On oxides and halides in our tests, it missed measured formation enthalpies by 0.07 eV per atom and volumes by 1% on average. Its competing phases and elements may have used one too. Put on one zero, their energies agreed within 0.13 meV per atom in nine of ten, but about one magnetic run in fifty ended in another state."}, "notes": ["A learned potential took the relaxation's first steps, and DFT finished it. No distortion of lower symmetry was looked for, except any that an order of spins or orbitals brings, so the crystal may be unstable against one.", "The hull is built from a list of measured and predicted phases of these elements, in the same method. Most of those were relaxed by a learned potential and then loosely by DFT, which in a few left the potential's cell as it was.", "In our tests the cohesive energies of 22 transition metals missed by 0.4 eV per atom on average, and a compound carries its elements' errors in proportion.", "A label such as Rb1 counts that element's sites, in the structure's order.", "The formation energy is relative to bcc Rb, hcp Sc (ferromagnetic in r²SCAN, unlike the real metal; the moments lower it by about 40 meV per atom) and F₂ molecules.", "The relaxed crystal is itself among the listed phases, one from the Materials Project.", "The gap of a halide in r²SCAN is typically 25 to 35% too narrow, by our tests."], "caution": "Some of these results are doubtful; see the notes after them.", "values": {"formation_energy_eV_per_atom": -3.515, "energy_above_hull_meV_per_atom": 30, "cohesive_energy_eV_per_atom": 4.67, "band_gap_eV": 7.07, "gap_is_direct": true, "least_direct_gap_eV": 7.07, "density_g_per_cm3": 3.48, "volume_Å3_per_atom": 19.81, "magnetic_order": "none", "dimensions_of_bonding": 3, "is_polar": false, "nearest_neighbours_Å": {"Sc–F": 2.01, "Rb–F": 2.62}, "neighbours": {"Rb1": "6 F at 2.62 Å [RbF₆ octahedron]", "Rb2": "12 F at 3.29 Å [RbF₁₂ cuboctahedron]", "Sc": "6 F at 2.01 Å [ScF₆ octahedron]", "F": "1 Sc at 2.01 Å and 5 Rb (1 at 2.62 and 4 at 3.29 Å)"}, "lowest_mixture_of_other_formulas": [{"formula": "Rb2ScF5", "space_group": "C2/m", "share_of_atoms": 0.8, "formation_energy_eV_per_atom": -3.697, "structure_is_by_analogy": true}, {"formula": "RbF", "space_group": "Fm-3m", "share_of_atoms": 0.2, "formation_energy_eV_per_atom": -2.87, "structure_is_from": "the Materials Project"}], "energy_above_that_mixture_meV_per_atom": 16}, "structure": {"cell": {"a": 9.254}, "sites": [["Rb", "4a", 0, 0, 0], ["Rb", "8c", 0.25, 0.25, 0.25], ["Sc", "4b", 0.5, 0.5, 0.5], ["F", "24e", 0.2828, 0, 0]], "relaxed_in": "r²SCAN", "before_relaxation": {"source": "a calculated one from the Open Quantum Materials Database", "space_group": "Fm-3m", "cell": {"a": 9.076}, "sites": [["Rb", "4a", 0, 0, 0], ["Rb", "8c", 0.25, 0.25, 0.25], ["Sc", "4b", 0.5, 0.5, 0.5], ["F", "24e", 0.2793, 0, 0]]}}, "notes_on_the_results": {"notes": ["In a separate calculation of its elastic constants at 0 K, a strain lowered the structure's energy, so it came out mechanically unstable. These values are for it undistorted.", "The crystal lies 30 meV per atom above another structure of this formula, one built by analogy with a form of Na₃ScF₆, in space group P2_1/c. That structure has a formation energy of −3.546 eV per atom and 19.3 Å³ per atom, and is listed with 20 atoms in its primitive cell. On its own mesh of k-points, that structure's gap is 7.3 eV in r²SCAN.", "No moments survive from a start with parallel spins.", "The band gap is direct, at Γ."]}, "run_times": {"relaxation_and_ground_state": ["r²SCAN single point, 2 runs (10 atoms): 6 s (6×6×6 k-mesh) and 8 s (4×4×4 k-mesh, spin-polarised) on 4 vCPUs (AMD EPYC).", "r²SCAN relaxation (10 atoms, 4×4×4 k-mesh, 5 steps): 7 s on 4 vCPUs (AMD EPYC).", "r²SCAN single point with band energies, 2 runs (10 atoms, 4×4×4 k-mesh): 5 s (bands at 2 k-points) and 8 s (bands at 32 k-points) on 4 vCPUs (AMD EPYC).", "Together these used 2.3 vCPU-minutes."]}}